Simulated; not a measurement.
{"formula": "Ba2Rh5Ga4", "space_group": "Fmmm", "property": "optical response and colour of a metal", "method": {"name": "r²SCAN", "program": "dft", "known_error": "In our tests on 21 metals, its reflectance near 633 nm missed the measured one by 4 percentage points in the median, but by 19 to 28 in copper, TiN and AuAl₂, and in an earlier test by 38 in VN."}, "notes": ["The spectrum is that of independent particles, without local fields or spin–orbit coupling. The free electrons' damping isn't calculated, but taken as 0.1 eV. The transitions between bands are smeared by 0.1 eV, and their lifetimes, which would smooth peaks and dips, are left out.", "A reflectance is a flat surface's at normal incidence, and the colour is that of its mirror reflection in daylight. They and ε are means over polarisations. The film is free-standing and has that mean ε, and the sunlight is AM1.5G. The sphere is far smaller than the wavelength, and a value for a range is a mean over photon energy.", "The lowest plasmon is taken as the first energy at which ε₁ rises through zero with an ε₂ under 2, or under 5 if that zero is sharp. The strongest peak of energy loss can lie far higher. Over 8 eV ε₁ often grazes zero, so the plasmon can be many eV wide, and another zero could have counted. Its energy hasn't been tested against measurement."], "values": {"unscreened_plasma_energy_of_free_electrons_eV": 2.96, "least_unscreened_plasma_energy_over_polarisations_eV": 2.19, "polarisation_of_plasmon_and_onset": "along c", "lowest_plasmon_eV": 12.1, "interband_onset_eV": null, "reflectance_percent": {"450 nm": 44, "550 nm": 49, "633 nm": 53, "650 nm": 54}, "permittivity_at_633_nm": {"ε1": -1.5, "ε2": 14}, "interband_ε2": {"0.5 eV": 83, "0.75 eV": 38, "1 eV": 27, "1.25 eV": 27, "1.5 eV": 19, "2 eV": 14, "3 eV": 9.9, "5 eV": 5.0}, "plasmonic_quality_−ε1/ε2_at_633_nm": 0.11, "colour_CIELAB": {"L*": 76, "a*": 2, "b*": 6, "C*": 7}, "sunlight_absorbed_by_an_opaque_piece_percent": 43, "daylight_through_a_10_nm_film_percent": 35, "width_of_hyperbolic_range_eV": 0.0, "absorption_of_a_small_sphere_in_water_um2_per_um3": {"400 to 700 nm": 22, "700 to 1350 nm": 5.1}, "mean_interband_ε2_from_800_to_2500_nm": 35}, "structure": {"cell": {"a": 6, "b": 10.36, "c": 14.025}, "sites": [["Ba", "8i", 0, 0, 0.3691], ["Rh", "4a", 0, 0, 0], ["Rh", "8e", 0.25, 0.25, 0], ["Rh", "8f", 0.25, 0.25, 0.25], ["Ga", "16m", 0, 0.1611, 0.1288]], "relaxed_in": "r²SCAN", "starting_structure": "a calculated one from the Alexandria database"}, "ground_state": {"method": "r²SCAN", "program": "dft", "energy_above_hull_meV_per_atom": 32, "magnetic_order": "none"}, "notes_on_the_results": {"notes": ["The free electrons' plasma energy is 2.96 eV (2.7 along a, 2.2 along b and 3.7 along c). The plasmon is given for light polarised along c, where the crystal conducts best. That polarisation's ε₁ first rises through zero at 4.55 eV, but with an ε₂ of 4.7 that is too damped to count as a plasmon. With such a loss a zero counts only if its width is under a fifth of its energy, and this one's width is 2.72 eV. The lowest zero that is sharp, or has little loss, is the plasmon at 12.10 eV.", "For light polarised along c, the ε₂ of the transitions between bands is already over 1 at 0.3 eV, the lowest energy that is looked at, so no onset is given. A clear window, in which it stays under 1 just above the plasmon, is looked for only where the plasmon lies under 5 eV.", "At 633 nm, by axis, ε is 3.3 + 17i along a, −0.81 + 16i along b and −7.0 + 10i along c. Depending on the polarisation, it reflects 48% along a, 51% along b and 61% along c, a contrast of 12 points by the unrounded values.", "The absorption of a small sphere of it in water has no strong, clear peak between 0.5 and 5 eV, but rises to 65 μm² per μm³ by 5 eV. The sphere's plasmon needs ε₁ near −3.5 and a small ε₂.", "From 0.38 eV to 3.40 eV, ε₁ is negative for one polarisation and positive for another, and that is the widest of several such stretches. But to count as hyperbolic it has to be larger in size than ε₂ in both, and no such range is 0.05 eV wide. Within that stretch it comes nearest at 1.00 eV, where ε is 16 + 20i along a, 9.3 + 27i along b and −44 + 38i along c."]}, "run_times": {"this_property": ["r²SCAN single point with independent-particle optics (11 atoms, 252 k-points, 178 bands, k·p interpolation between the k-points): 3.1 min on 4 vCPUs (AMD EPYC)."]}}